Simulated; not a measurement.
{"formula": "Na2Se3", "space_group": "Pnma", "property": "doping limits", "method": {"name": "r²SCAN supercells of the charged native defects, at one k-point, corrected for their size, and set against HSE06's band edges", "program": "VASP 6.6.1, with our DFT code for the band edges and the permittivity, and pydefect 0.10.1 for the correction", "known_error": "Where two crystals' limits differed by 0.75 eV or more, the one with the lower value had reached the higher measured carrier density in 26 of 26 p-type pairs, mostly against three oxides, and 36 of 47 n-type ones, and in wide gaps the limits can be too hopeful by 0.7 eV or more."}, "notes": ["The limits are from vacancies of Na and Se; the vacancy of a whole Se₃ group; interstitial Na and Se; the antisites Na on Se and Se on Na. Net charges are in brackets, with any spin. The elements' usual charges are no guide here, so each is taken with its electrons paired at growing charges of both signs, up to one that is too great for it, and beyond 4 only as far as its ions' full charges lead. One that involves only Na keeps its usual charge, though. Unpaired electrons are tried where one of those states has a level for them. A listed state needn't be the defect's stable one anywhere in the gap, and at a high charge may include carriers that the host traps beside it. A defect that rebuilds its bonds in a way that wasn't calculated may cost less, which would make a limit too hopeful. No group was calculated as an interstitial. The supercell has 80 atoms, and its images lie 11.9 Å apart. There, at one mean-value k-point, away from Γ, VASP relaxed 80 defect structures with PBEsol, and then, with r²SCAN, each defect's best at each charge that it held. A relaxation stops, often at its first step in the second functional, once it is predicted to gain under 4 meV more in the first or 8 meV in the second, and that gain is counted. One that runs out of steps may have up to 50 meV left. The size correction (after Kumagai and Oba) uses a static permittivity of 6.0 to 18.8 by axis.", "A limit is the Fermi level at which the first of these native defects costs nothing, and says nothing of whether a dopant dissolves or is shallow."], "caution": "The crystal's structure or ground state is in some doubt; see the notes after the results.", "values": {"host_band_gap_eV": 1.4, "p_type_limit_above_valence_band_eV": -0.52, "n_type_limit_below_conduction_band_eV": null, "growth_for_these_limits": "the best for each doping"}, "structure": {"cell": {"a": 14.012, "b": 8.409, "c": 4.204}, "sites": [["Na", "8d", 0.1216, 0.0265, 0.2003], ["Se", "4c", 0.0204, 0.25, 0.647], ["Se", "4c", 0.2455, 0.25, 0.843], ["Se", "4c", 0.3813, 0.25, 0.197]], "relaxed_in": "r²SCAN", "starting_structure": "a guess, made by putting other elements into another crystal's structure, and relaxing or resizing it with learned potentials"}, "ground_state": {"method": "r²SCAN", "program": "our DFT code", "energy_above_hull_meV_per_atom": 0, "magnetic_order": "none"}, "notes_on_the_results": {"notes": ["Aligned by the mean electrostatic potential, HSE06's valence-band top lies 0.36 eV below r²SCAN's, and its conduction-band bottom 0.24 eV above r²SCAN's, whose gap is 0.79 eV with the supercell's settings. The chemical potentials are bounded by the crystal's competing phases, calculated in our DFT code with r²SCAN at 0 K. Any lower form of its own formula is ignored.", "p-type limit: −0.52 eV, counted from the valence-band top into the gap, and so inside the band. Only with the Fermi level there would interstitial Na (+) cost nothing. This is in the growth that favours p-type doping most, with chemical potentials, counted from the elements at 0 K, of −1.95 eV for Na and −0.05 eV for Se, in equilibrium with solid NaSe₂ from the Materials Project.", "In that growth, with the Fermi level at the valence-band top, the formation energies, in the order in which the donors would pin it, are 0.52 eV for interstitial Na (+), 1.37 eV for the Se₃ vacancy (2+), 1.08 eV for Se on Na (+), 1.22 eV for Na on Se (+) and 1.97 eV for the Se₃ vacancy (+, spin 1/2). Interstitial Na (+) has 6 Se at 2.80 to 3.28 Å and 2 Na at 3.03 to 3.07 Å, and 2 Na atoms have moved 1.1 to 1.2 Å away from it.", "n-type limit: not settled, since the whole cell rearranged around one form of interstitial Se (4−), which might pin first. The structures that did settle put it at 0.30 eV or more, counted from the conduction-band bottom into the gap. With the Fermi level at that value, the Na vacancy (−) costs nothing. This is with chemical potentials, counted from the elements at 0 K, of −1.92 eV for Na and −0.07 eV for Se, in equilibrium with solid Na₂Se₂ from the Materials Project.", "In that growth, with the Fermi level at the conduction-band bottom, the formation energies, in the order in which the acceptors would pin it, are −0.30 eV for the Na vacancy (−), −0.46 eV for the Se vacancy (2−), −0.50 eV for the Se vacancy (4−), 0.00 eV for Na on Se (3−), 0.11 eV for Na on Se (−), 0.36 eV for Se on Na (3−), 0.54 eV for interstitial Se (4−), 0.93 eV for the Se₃ vacancy (4−), 0.59 eV for interstitial Se (2−), 0.98 eV for the Se₃ vacancy (2−) and 0.73 eV for Se on Na (−). Around the Na vacancy (−), its 7 nearest Se (at first 2.97 to 3.31 Å away) move by up to 0.1 Å outwards and 0.1 Å inwards.", "The Se vacancy (2+), the Se vacancy (+), the Se₃ vacancy (4+), the Se₃ vacancy (3+), interstitial Se (2+), interstitial Se (+), Na on Se (3+), Na on Se (2+), Se on Na (3+) and Se on Na (2+) are left out, since each doesn't hold that charge here, and takes electrons from the valence band or from distant atoms. Na on Se (2−) is left out, since it doesn't hold that charge here, and gives electrons to the conduction band or to distant atoms. Whether a defect holds a charge was tested only in PBEsol or r²SCAN, so a state that is left out might be held with the Fermi level between r²SCAN's band edge and HSE06's. The p-type limit lies beyond r²SCAN's own band edge, so such a state could pin the Fermi level sooner.", "The remaining notes are on the crystal's structure and ground state.", "Learned potentials relaxed some other structures of this formula and put them higher, and DFT didn't calculate them, so one may still be lower.", "At its size, the gap in r²SCAN is typically 20 to 40% too narrow, by our tests, and can be under half the real one."]}, "run_times": {"this_property": ["Our DFT code, r²SCAN single point (20 atoms, 30 k-points): 29 s on 4 vCPUs (Intel Xeon).", "Our DFT code, HSE06 single point with band energies (20 atoms, 32 k-points, bands at 2 k-points): 2.7 min on 32 vCPUs (Intel Xeon).", "Our DFT code, r²SCAN single point with band energies (20 atoms, 42 k-points, bands at 4 k-points): 45 s on 4 vCPUs (Intel Xeon).", "Our DFT code, r²SCAN DFPT Γ-point phonons, permittivity and Born charges with their ground state (20 atoms, 48 k-points, further k-points of its own for the field's response): 3.3 min on 16 vCPUs (Intel Xeon).", "Our DFT code, r²SCAN DFPT Γ-point phonons with their ground state (20 atoms, 180 k-points): 4.6 min on 16 vCPUs (Intel Xeon).", "pydefect, finite-size charge corrections, 96 runs: 2 to 4 s each on 4 vCPUs, summing to 4.3 min.", "Its runs, timed or not, include those on the perfect crystal, and any on an element, but not those behind its hull of competing phases."]}}